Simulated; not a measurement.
{"formula": "La2InGaO6", "space_group": "P2_1/c", "property": "large polarons", "method": {"name": "r²SCAN, by Fröhlich's model and Feynman's solution of it, from the band masses, the Born charges and the vibrations at Γ", "program": "dft", "known_error": "In our tests on six simple semiconductors and halides, the electrons' coupling lay within 20% of the value that follows from measurements in five (listed by Devreese, arXiv:cond-mat/0004497) and was half of it in CuCl (whose measured phonon we took from memory), and holes, edges of d or f bands and compounds of Pb, Bi or Po weren't tested."}, "notes": ["Spin–orbit coupling is left out. Where an edge is made of the levels of In, other than s levels, it can change that carrier's mass severalfold, and the other values change with the mass.", "Masses are in electron masses, at the polar phonons' energy from each band edge, and α is the Fröhlich coupling. The model leaves out short-range forces, which can trap a carrier whatever its α.", "Here k is in the reciprocal vectors of the cell that is given.", "The remaining notes are on the crystal's structure and ground state.", "The gap in r²SCAN is typically 20 to 30% too narrow, by our tests."], "values": {"electron_frohlich_coupling": 1.89, "electron_polaron_binding_meV": 124, "electron_polaron_mass_m_e": 0.73, "hole_frohlich_coupling": null, "hole_polaron_binding_meV": null, "hole_polaron_mass_m_e": null, "mean_longitudinal_polar_phonon_meV": 64}, "structure": {"cell": {"a": 5.632, "b": 5.736, "c": 9.779, "beta": 124.8}, "sites": [["La", "4e", 0.2616, 0.0436, 0.7503], ["In", "2a", 0, 0, 0], ["Ga", "2d", 0.5, 0, 0.5], ["O", "4e", 0.1682, 0.0275, 0.2604], ["O", "4e", 0.2652, 0.6973, 0.048], ["O", "4e", 0.3551, 0.216, 0.051]], "relaxed_in": "r²SCAN", "starting_structure": "a calculated one from the Alexandria database"}, "ground_state": {"method": "r²SCAN", "program": "dft", "energy_above_hull_meV_per_atom": 24, "magnetic_order": "none"}, "notes_on_the_results": {"notes": ["ε∞ is 4.55 and ε₀ is 24.1, and 1/ε∞ − 1/ε₀, as a mean over directions, is 0.178. The longitudinal polar modes that screen most lie between 47 and 77 meV.", "Electrons, at Γ: the conductivity mass is 0.51, and α uses ⟨√m⟩² = 0.51. Summed over the polar modes, α is 1.89, and with a mean phonon of 64 meV the length √(ħ/2mω) is 10.8 Å. The polaron is bound by 124 meV, and its mass is 0.73.", "Holes, at the zone-boundary point k = (0.5, 0.5, −0.5): the conductivity mass is 3.6, and α uses ⟨√m⟩² = 4.0, over 2 bands. Summed over the polar modes, α is 5.31, and with a mean phonon of 64 meV the length √(ħ/2mω) is 3.9 Å. The polaron is bound by 366 meV, and its mass is 19. With the band's anisotropy, the coupling is taken to add to the polaron's mass as α = 5.61 would in a round band. The bands' mixing, which is left out, would make the polaron heavier. By direction and band, the masses run from about 1.9 to 9.4 or more, so one mass stands for them only roughly. The polaron's mass is unsure, since at so strong a coupling it rises steeply with any error in α, and the carrier may trap itself. None of these numbers for the holes counts as a value, since in r²SCAN another valley at the zone-boundary point k = (0.5, 0, 0), or a flat stretch of the band, lies within 0.05 eV of their edge, and the model leaves that out."]}, "run_times": {"this_property": ["r²SCAN DFPT Γ-point phonons, permittivity and Born charges with their ground state (20 atoms, 36 k-points, further k-points of its own for the field's response): 54 s on 16 vCPUs (AMD EPYC).", "r²SCAN single point with band energies, 2 runs (20 atoms, 36 k-points, bands at 105 k-points): 16 to 17 s each on 16 vCPUs (AMD EPYC).", "r²SCAN single point with band energies, 2 runs (20 atoms, 36 k-points): 13 s (bands at 10 k-points) and 16 s (bands at 20 k-points) on 4 vCPUs (AMD EPYC).", "Together these used 25 vCPU-minutes."]}}